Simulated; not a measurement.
{"formula": "Fe3NiSb4", "space_group": "P2/m", "property": "magnetic ground state among collinear orders", "method": {"name": "r²SCAN", "program": "dft", "known_error": "On metals of V to Ni other than oxides and halides in our tests, it told rightly whether a magnet has a net moment or is an antiferromagnet in 82 of 96, made strong magnets' net moments 14% too large on average, and gave moments to 13 of 22 that have no magnetic order. Its competing phases and elements may have used any of our builds. Put on one zero, their energies agreed within 0.13 meV per atom in nine of ten, but about one magnetic run in fifty ended in another state."}, "notes": ["The moments are spins alone, and a site's is that within a sphere whose radius is about 0.4 of its atom's shortest bond.", "A label such as Fe1 counts that element's sites, in the structure's order.", "The values with spin–orbit coupling rest on a further run, with no atom moved and the spins started along c. All the others leave it out.", "r²SCAN puts the magnetic metals Cr, Fe and Co too low in energy beside many of their compounds, so one that has been made can seem unstable, most of all where that element is among its competing phases.", "Plain r²SCAN's moments in the antiferromagnetic metals that we tested were about right where the measured ones are large, but 1 to 2 μB too high where those are about 2 μB or less. Plain r²SCAN also gives moments, small or large, to many metals that have no magnetic order."], "caution": "Some of these results are doubtful; see the notes after them.", "values": {"magnetic_order": "antiferromagnetic", "kind_of_order_is_decided_in_this_method": true, "net_moment_μB_per_formula_unit": 0.0, "site_moments_μB": {"Fe1": [2.53, -2.53], "Fe2": [2.41, -2.41], "Fe3": [2.68, -2.68], "Ni": [0.1, -0.1], "Sb1": [0.03, -0.03]}, "with_spin_orbit": {"sizes_of_spin_moments_μB": {"Fe": {"from": 2.41, "to": 2.69}}}, "without_it_on_the_same_k_points": {"sizes_of_spin_moments_μB": {"Fe": {"from": 2.41, "to": 2.69}}}, "list_of_orders": [{"order": "the ground state's order (spins opposed in none of the Fe1–Fe2 pairs at 2.56 Å, all of the Fe1–Fe1 pairs at 4.09 Å, half of the Fe1–Fe3 pairs at 4.09 Å and none of the Fe1–Fe1 pairs at 7.09 Å)", "energy_meV_per_magnetic_atom": -53}, {"order": "spins opposed in none of the Fe1–Fe2 pairs at 2.56 Å, all of the Fe1–Fe1 pairs at 4.09 Å, half of the Fe1–Fe3 pairs at 4.09 Å and all of the Fe1–Fe1 pairs at 7.09 Å", "energy_meV_per_magnetic_atom": -33}, {"order": "spins opposed in none of the Fe1–Fe2 pairs at 2.56 Å, none of the Fe1–Fe1 pairs at 4.09 Å, all of the Fe1–Fe3 pairs at 4.09 Å and none of the Fe1–Fe1 pairs at 7.09 Å", "energy_meV_per_magnetic_atom": -19.6}, {"order": "parallel spins", "energy_meV_per_magnetic_atom": 0}, {"order": "spins opposed in all of the Fe1–Fe2 pairs at 2.56 Å, all of the Fe1–Fe1 pairs at 4.09 Å, half of the Fe1–Fe3 pairs at 4.09 Å and all of the Fe1–Fe1 pairs at 7.09 Å", "energy_meV_per_magnetic_atom": 70}]}, "structure": {"cell": {"a": 5.091, "b": 4.062, "c": 7.063, "beta": 89.88}, "sites": [["Fe", "1a", 0, 0, 0], ["Fe", "1d", 0.5, 0, 0], ["Fe", "1f", 0, 0.5, 0.5], ["Ni", "1h", 0.5, 0.5, 0.5], ["Sb", "2m", 0.2613, 0, 0.6652], ["Sb", "2n", 0.2497, 0.5, 0.1665]], "relaxed_in": "r²SCAN", "starting_structure": "a guess, made by putting other elements into another crystal's structure, and relaxing or resizing it with learned potentials"}, "ground_state": {"method": "r²SCAN", "program": "dft", "energy_above_hull_meV_per_atom": 92}, "notes_on_the_results": {"notes": ["By their coarse meshes of k-points, the list's energies can be several meV off.", "Spins are parallel out to 2.55 Å, and opposed in all of the Fe1–Fe1 pairs at 4.06 Å and in all of the Fe2–Fe2 pairs at 4.06 Å. The spins form (010) layers 2.0 Å apart, two up and two down.", "This is the lowest state found from 17 collinear starts. The list's distances and energies, per Fe, are from rougher runs with fewer k-points, on the structure relaxed from parallel spins. With the two compared states relaxed and with the full k-points, this state lies 57 meV per Fe below parallel spins. The list leaves out further states, from +6.9 up.", "In its magnetic order, a distortion shifts atoms by up to 0.03 Å, which is averaged out in the structure that is given."]}}